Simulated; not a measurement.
{"series": "AlN with 8 Zn on cation sites and 8 X on cation sites, in a cell of 48 formula units, as a film at 0% strain", "what_changes": "the element X", "about": "These values are gathered from the members' own records, and the series may have further members that aren't given here. A pair of members is compared in the methods that have both. The methods disagree on it if two put it in opposite orders, each by more than any stated margin, and it's otherwise too close to tell if one is within that margin. Signs are counted likewise. A percentage is null where the mean size is within the margin. Agreement between methods doesn't show that they're right.", "quantities": [{"quantity": "the wurtzite phase's gap, in eV", "methods_and_checks": ["DFT, from structures that the learned potential PET-MAD proposed. Each semilocal functional has its own relaxations, and any other method is a single point on those of r²SCAN+rVV10. A film is a bulk cell, strained from its own composition's stress-free wurtzite phase. The gap counts a defect's level. The nearest checks against measurements follow. The HSE06 gap, against AlScN, AlBN, AlYN and ZnMgO films: 12% off on 13 values (mark 10%); the changes are 39% off; 7 of 8 go the right way. This missed our marks."], "members": [{"member": "Ti", "r²SCAN+rVV10": 1.57, "r²SCAN": 1.58, "PBEsol": 1.35, "LDA": 1.32, "HSE06": 2.49}, {"member": "Zr", "r²SCAN+rVV10": 2.16, "r²SCAN": 2.18, "PBEsol": 1.83, "LDA": 1.78, "HSE06": 2.98}, {"member": "Hf", "r²SCAN+rVV10": 2.39, "r²SCAN": 2.43, "PBEsol": 2.02, "LDA": 1.98, "HSE06": 3.2}, {"member": "Si", "r²SCAN+rVV10": 3.09, "r²SCAN": 3.1, "PBEsol": 2.51, "LDA": 2.76, "HSE06": 3.97}], "agreement": {"margin": 0.03, "all methods": {"on_each_member's_sign": {"agree": 4, "disagree": 0}, "on_each_pair's_order": {"agree": 6, "disagree": 0}}, "r²SCAN against r²SCAN+rVV10": {"on_each_member's_sign": {"agree": 4, "disagree": 0}, "on_each_pair's_order": {"agree": 6, "disagree": 0}, "mean_difference": 0.02, "mean_absolute_difference_as_percent_of_the_mean_size": 0.9, "mean_absolute_difference_in_changes_between_members_as_percent_of_their_mean_size": 2.1}, "PBEsol against r²SCAN+rVV10": {"on_each_member's_sign": {"agree": 4, "disagree": 0}, "on_each_pair's_order": {"agree": 6, "disagree": 0}, "mean_difference": -0.375, "mean_absolute_difference_as_percent_of_the_mean_size": 16.3, "mean_absolute_difference_in_changes_between_members_as_percent_of_their_mean_size": 23.4}, "LDA against r²SCAN+rVV10": {"on_each_member's_sign": {"agree": 4, "disagree": 0}, "on_each_pair's_order": {"agree": 6, "disagree": 0}, "mean_difference": -0.343, "mean_absolute_difference_as_percent_of_the_mean_size": 14.9, "mean_absolute_difference_in_changes_between_members_as_percent_of_their_mean_size": 11.1}, "HSE06 against r²SCAN+rVV10": {"on_each_member's_sign": {"agree": 4, "disagree": 0}, "on_each_pair's_order": {"agree": 6, "disagree": 0}, "mean_difference": 0.858, "mean_absolute_difference_as_percent_of_the_mean_size": 37.2, "mean_absolute_difference_in_changes_between_members_as_percent_of_their_mean_size": 8.1}}}, {"quantity": "the barrier to uniform reversal by the layered hexagonal structure, in meV per formula unit", "methods_and_checks": ["DFT, from structures that the learned potential PET-MAD proposed. Each semilocal functional has its own relaxations, and any other method is a single point on those of r²SCAN+rVV10. A film is a bulk cell, strained from its own composition's stress-free wurtzite phase. A barrier is its top over the starting state, so it leaves out the larger climb from any lower structure on the way. Barriers have no measured values. The nearest checks against measurements follow, for r²SCAN+rVV10. The steepest slope of a uniform reversal's energy against its polarisation, in stress-free cells, against alloy films' coercive fields: 4.0 times as large on 9 values (mark 50%). This missed our marks. In clamped AlScN it's 6 times. Films switch by nuclei and moving walls. That slope's relative changes, against those of coercive fields: the changes are 39% off; 12 of 14 go the right way. This met our marks."], "members": [{"member": "Ti", "r²SCAN+rVV10": 328.2, "r²SCAN": 334.9, "PBEsol": 293.6, "LDA": 296.7, "HSE06": 331.9}, {"member": "Zr", "r²SCAN+rVV10": 313.2, "r²SCAN": 317.7, "PBEsol": 277.3, "LDA": 283.7, "HSE06": 311.1}, {"member": "Hf", "r²SCAN+rVV10": 316.9, "r²SCAN": 322.2, "PBEsol": 284.2, "LDA": 290.0, "HSE06": 322.0}, {"member": "Si", "r²SCAN+rVV10": 509.4, "r²SCAN": 511.0, "PBEsol": 470.0, "LDA": 483.9, "HSE06": 510.2}], "agreement": {"margin": 2.0, "all methods": {"on_each_member's_sign": {"agree": 4, "disagree": 0}, "on_each_pair's_order": {"agree": 6, "disagree": 0}}, "r²SCAN against r²SCAN+rVV10": {"on_each_member's_sign": {"agree": 4, "disagree": 0}, "on_each_pair's_order": {"agree": 6, "disagree": 0}, "mean_difference": 4.53, "mean_absolute_difference_as_percent_of_the_mean_size": 1.2, "mean_absolute_difference_in_changes_between_members_as_percent_of_their_mean_size": 2.7}, "PBEsol against r²SCAN+rVV10": {"on_each_member's_sign": {"agree": 4, "disagree": 0}, "on_each_pair's_order": {"agree": 6, "disagree": 0}, "mean_difference": -35.6, "mean_absolute_difference_as_percent_of_the_mean_size": 9.7, "mean_absolute_difference_in_changes_between_members_as_percent_of_their_mean_size": 3.6}, "LDA against r²SCAN+rVV10": {"on_each_member's_sign": {"agree": 4, "disagree": 0}, "on_each_pair's_order": {"agree": 6, "disagree": 0}, "mean_difference": -28.3, "mean_absolute_difference_as_percent_of_the_mean_size": 7.7, "mean_absolute_difference_in_changes_between_members_as_percent_of_their_mean_size": 3.4}, "HSE06 against r²SCAN+rVV10": {"on_each_member's_sign": {"agree": 4, "disagree": 0}, "on_each_pair's_order": {"agree": 6, "disagree": 0}, "mean_difference": 1.88, "mean_absolute_difference_as_percent_of_the_mean_size": 0.8, "mean_absolute_difference_in_changes_between_members_as_percent_of_their_mean_size": 4.1}}}, {"quantity": "the barrier on the lowest free path found, in meV per formula unit", "methods_and_checks": ["DFT, from structures that the learned potential PET-MAD proposed. Each semilocal functional has its own relaxations, and any other method is a single point on those of r²SCAN+rVV10. A film is a bulk cell, strained from its own composition's stress-free wurtzite phase. A barrier is its top over the starting state, so it leaves out the larger climb from any lower structure on the way. On a free path the rows of atoms needn't reverse in step, so its barrier depends on the cell's size. The main method is r²SCAN+rVV10. The other methods have only the saddle that is highest in the main one. Barriers have no measured values. The nearest checks against measurements follow, for r²SCAN+rVV10. The steepest slope of a uniform reversal's energy against its polarisation, in stress-free cells, against alloy films' coercive fields: 4.0 times as large on 9 values (mark 50%). This missed our marks. In clamped AlScN it's 6 times. Films switch by nuclei and moving walls. That slope's relative changes, against those of coercive fields: the changes are 39% off; 12 of 14 go the right way. This met our marks."], "members": [{"member": "Ti", "r²SCAN+rVV10": 91.1, "r²SCAN": 87.7, "PBEsol": 87.0, "LDA": 90.5, "HSE06": 88.1}, {"member": "Zr", "r²SCAN+rVV10": 73.3, "r²SCAN": 71.1, "PBEsol": 68.9, "LDA": 70.5, "HSE06": 71.1}, {"member": "Hf", "r²SCAN+rVV10": 74.5, "r²SCAN": 71.4, "PBEsol": 72.2, "LDA": 74.9, "HSE06": 70.1}, {"member": "Si", "r²SCAN+rVV10": 93.0, "r²SCAN": 89.6, "PBEsol": 90.6, "LDA": 94.0, "HSE06": 90.6}], "agreement": {"margin": 2.0, "all methods": {"on_each_member's_sign": {"agree": 4, "disagree": 0}, "on_each_pair's_order": {"agree": 4, "disagree": 0, "too_close_to_tell": 2}}, "r²SCAN against r²SCAN+rVV10": {"on_each_member's_sign": {"agree": 4, "disagree": 0}, "on_each_pair's_order": {"agree": 4, "disagree": 0, "too_close_to_tell": 2}, "mean_difference": -3.02, "mean_absolute_difference_as_percent_of_the_mean_size": 3.6, "mean_absolute_difference_in_changes_between_members_as_percent_of_their_mean_size": 5.2}, "PBEsol against r²SCAN+rVV10": {"on_each_member's_sign": {"agree": 4, "disagree": 0}, "on_each_pair's_order": {"agree": 4, "disagree": 0, "too_close_to_tell": 2}, "mean_difference": -3.3, "mean_absolute_difference_as_percent_of_the_mean_size": 4.0, "mean_absolute_difference_in_changes_between_members_as_percent_of_their_mean_size": 10.6}, "LDA against r²SCAN+rVV10": {"on_each_member's_sign": {"agree": 4, "disagree": 0}, "on_each_pair's_order": {"agree": 4, "disagree": 0, "too_close_to_tell": 2}, "mean_difference": -0.5, "mean_absolute_difference_as_percent_of_the_mean_size": 1.4, "mean_absolute_difference_in_changes_between_members_as_percent_of_their_mean_size": 16.4}, "HSE06 against r²SCAN+rVV10": {"on_each_member's_sign": {"agree": 4, "disagree": 0}, "on_each_pair's_order": {"agree": 4, "disagree": 0, "too_close_to_tell": 2}, "mean_difference": -3.0, "mean_absolute_difference_as_percent_of_the_mean_size": 3.6, "mean_absolute_difference_in_changes_between_members_as_percent_of_their_mean_size": 9.5}}}, {"quantity": "the polarisation that reverses by the layered hexagonal structure, in μC/cm²", "methods_and_checks": ["DFT, from structures that the learned potential PET-MAD proposed. Each semilocal functional has its own relaxations, and any other method is a single point on those of r²SCAN+rVV10. A film is a bulk cell, strained from its own composition's stress-free wurtzite phase. The nearest checks against measurements follow, for r²SCAN+rVV10. The polarisation, against the remanent one of AlScN, AlBN, AlYN, AlGdN, GaScN and ZnMgO films: 7% off on 15 values (mark 10%); the changes are 37% off; 6 of 6 go the right way. This met our marks."], "members": [{"member": "Ti", "r²SCAN+rVV10": 128.8, "r²SCAN": 128.6, "PBEsol": 128.0, "LDA": 129.8}, {"member": "Zr", "r²SCAN+rVV10": 119.0, "r²SCAN": 119.0, "PBEsol": 117.8, "LDA": 119.2}, {"member": "Hf", "r²SCAN+rVV10": 120.5, "r²SCAN": 120.6, "PBEsol": 119.6, "LDA": 121.2}, {"member": "Si", "r²SCAN+rVV10": 138.2, "r²SCAN": 137.7, "PBEsol": 137.4, "LDA": 139.8}], "agreement": {"margin": 0.3, "all methods": {"on_each_member's_sign": {"agree": 4, "disagree": 0}, "on_each_pair's_order": {"agree": 6, "disagree": 0}}, "r²SCAN against r²SCAN+rVV10": {"on_each_member's_sign": {"agree": 4, "disagree": 0}, "on_each_pair's_order": {"agree": 6, "disagree": 0}, "mean_difference": -0.15, "mean_absolute_difference_as_percent_of_the_mean_size": 0.2, "mean_absolute_difference_in_changes_between_members_as_percent_of_their_mean_size": 3.0}, "PBEsol against r²SCAN+rVV10": {"on_each_member's_sign": {"agree": 4, "disagree": 0}, "on_each_pair's_order": {"agree": 6, "disagree": 0}, "mean_difference": -0.925, "mean_absolute_difference_as_percent_of_the_mean_size": 0.7, "mean_absolute_difference_in_changes_between_members_as_percent_of_their_mean_size": 2.0}, "LDA against r²SCAN+rVV10": {"on_each_member's_sign": {"agree": 4, "disagree": 0}, "on_each_pair's_order": {"agree": 6, "disagree": 0}, "mean_difference": 0.875, "mean_absolute_difference_as_percent_of_the_mean_size": 0.7, "mean_absolute_difference_in_changes_between_members_as_percent_of_their_mean_size": 6.8}}}]}